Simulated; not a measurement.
{"material": "Fddd TiSi₂(111) on Pm-3n V₃Sn(100)", "family": "joints between two conductors", "design": {"substrate": "V3Sn", "film": "TiSi2", "fit": 1}, "method": "One abrupt interface between two stoichiometric slabs in vacuum, at 0 K, with the film strained to the substrate. Indices are on the axes of each space group's standard setting. Each crystal was relaxed beforehand in r²SCAN+rVV10 in VASP. The learned potential PET-MAD ranked its faces and endings, and with D3 chose the arrangement, and but for magnetic metals and some other magnets set the film's thinning and inner displacements and each slab's far face, which DFT holds as they are. r²SCAN+rVV10 in our DFT code (PAW, 480 eV, dipole correction) relaxed up to 6 Å on each side of the interface, and the same atoms of each slab alone, for up to three pairs of endings. The values are those of the pair with the highest work of separation less the cost of its two cuts, which is the potential's less what the bare slabs gain in DFT.", "check_against_measurements": {"summary": "The works were compared with published values for 30 pairs. The 6 pairs of solid elements, whose values rest on estimated surface energies, were 0.27 J/m² off (root mean square), but the 24 of a metal on a carbide, nitride or boride, mostly measured as liquid drops and then raised by 28% (the median by which the solid metals' calculated surface energies exceed their liquids' measured surface tensions), were 1.3 J/m² too high on average, and their differences hardly beat predicting none (1.15 against 1.26 J/m²). The work functions of 41 faces, nearly all of elements, were 0.31 eV off, and 0.11 eV too low on average. Works between other compounds, and the distance, are unchecked. About a fifth of the library was added after this comparison: most of its magnets, ordered alloys and semimetals, every crystal of over 24 atoms, and those with Pr, Nd or a noble gas.", "properties": {"work of separation": {"bar": "missed, with an error in a change of 1.18 J/m², against a bar of 0.45 and 1.44 for predicting no change", "least_change_taken_as_resolved": "1.45 J/m²"}, "contact potential": {"bar": "missed, with an error in a change of 0.41 eV, against a bar of 0.30 and 0.82 for predicting no change", "least_change_taken_as_resolved": "0.45 eV"}}}, "warnings": ["Nothing tests how far the two crystals would react in time, or whether this interface could be grown. Other faces, endings or oxygen contents can give very different values."], "caution": "Some of these results are doubtful; see the notes after them.", "substrate": {"formula": "V3Sn", "space_group": "Pm-3n", "lattice_lengths_A": [4.928, 4.928, 4.928], "face": "(100)", "cells_in_the_ending": 1, "outer_planes_before_relaxing": "V, V₂Sn at 1.2 Å, V at 2.5 Å", "on_the_relaxed_bare_face": "each element's outermost atom lies at a depth of 0.0 Å for V and 0.9 Å for Sn", "bare_work_function_eV": 3.61}, "film": {"formula": "TiSi2", "space_group": "Fddd", "lattice_lengths_A": [4.777, 8.226, 8.508], "face": "(111)", "cells_in_the_ending": 1, "outer_planes_before_relaxing": "Si, Si at 0.9 Å, Ti at 1.3 Å, Ti at 2.2 Å (the cut goes through a plane of Si₂, and leaves it partly filled, with Si)", "on_the_relaxed_bare_face": "each element's outermost atom lies at a depth of 0.0 Å for Si and 0.9 Å for Ti", "note": "The lattice lengths are the unstrained crystal's, and the bare levels the strained film's.", "bare_work_function_eV": 4.59}, "fit": "4 cells of TiSi₂(111) on 4 of V₃Sn(100), with [1-10] along [010], in 97.1 Å² and 176 atoms; the film is strained by +4.2% and +3.6% in the plane and −1.5% along its normal", "values": {"work_of_separation_J_per_m2": 3.58, "shortest_distance_across_A": 2.31, "contact_potential_eV": 0.99}, "standard_errors": {}, "definitions": {"work_of_separation_J_per_m2": "The energy to part the interface into two relaxed slabs, with the film still strained.", "shortest_distance_across_A": "The shortest distance between an atom of the substrate and one of the film.", "contact_potential_eV": "The film's work function less the substrate's, on the bare faces that join."}, "search": ["the learned potential PET-MAD, with D3's dispersion, relaxed 32 placings of 2 pairs of endings, and has a work of separation of 3.99 J/m² for this one", "V₃Sn ends, before relaxing and in one cell of its face, in V, V₂Sn at 1.2 Å, V at 2.5 Å", "TiSi₂ ends, before relaxing and in one cell of its face, in Si, Si at 0.9 Å, Ti at 1.3 Å, Ti at 2.2 Å (the cut goes through a plane of Si₂, and leaves it partly filled, with Si)"], "other_endings": ["in the same DFT with V₃Sn ending in V₂Sn, V at 1.2 Å, V₂Sn at 2.5 Å, which ranks 0.54 J/m² behind: contact potential +0.06 eV and work of separation 3.08 J/m², with a bare work function of 4.53 eV for V₃Sn and Si–V nearest across (its joined cell's furthest atom, of Si, moved 0.68 Å; less sure, for a rearranged bare slab)"], "bonding": "shortest distance across 2.31 Å (Si–V, the film's atom first); contacts within 1.17 times their covalent radii and 0.7 Å of both atoms' shortest: Si–V 20.6 per nm² at 2.31–2.99 Å, Ti–V 8.2 per nm² at 2.79–2.99 Å, Si–Sn 2.1 per nm² at 2.90–2.92 Å, Ti–Sn 2.1 per nm² at 3.48–3.49 Å", "structure": {"cell_A": [[4.928, 0.0, 0.0], [0.0, 19.71, 0.0], [0.0, 0.0, 40.32]], "symbols": "V V Sn V V V Sn V V V Sn V V V Sn V V V Sn V V V Sn V V V Sn V V V Sn V V V Sn V V V Sn V V V Sn V V V Sn V V V Sn V V V Sn V V V Sn V V V Sn V V V Sn V V V Sn V V V Sn V V V Sn V Si Si Ti Ti Si Si Si Si Ti Ti Si Si Si Si Ti Ti Si Si Si Si Ti Ti Si Si Si Si Ti Ti Si Si Si Si Ti Ti Si Si Si Si Ti Ti Si Si Si Si Ti Ti Si Si Si Si Ti Ti Si Si Si Si Ti Ti Si Si Si Si Ti Ti Si Si Si Si Ti Ti Si Si Si Si Ti Ti Si Si Si Si Ti Ti Si Si Si Si Ti Ti Si Si Si Si Ti Ti Si Si", "substrate_atoms": 80, "positions_from_the_learned_potential_A": [[0.95, 19.69, 7.56], [3.97, 19.69, 7.56], [2.46, 2.45, 7.35], [4.92, 2.45, 8.68], [2.46, 1.25, 9.92], [2.46, 3.66, 9.91], [4.92, 19.7, 10.05], [4.93, 2.45, 11.16], [1.23, 0.0, 12.42], [3.7, 0.0, 12.42], [2.46, 2.46, 12.42], [4.92, 2.45, 13.66], [2.5, 1.24, 14.91], [2.44, 3.67, 14.92], [0.03, 19.71, 14.83], [4.79, 2.47, 16.19], [1.47, 19.56, 17.11], [3.92, 0.13, 17.31], [2.28, 2.45, 17.48], [4.65, 2.68, 18.84], [0.95, 4.91, 7.56], [3.97, 4.91, 7.56], [2.46, 7.37, 7.35], [4.92, 7.38, 8.68], [2.46, 6.18, 9.92], [2.46, 8.58, 9.91], [4.92, 4.91, 10.05], [4.93, 7.38, 11.16], [1.23, 4.93, 12.42], [3.7, 4.93, 12.42], [2.46, 7.39, 12.42], [4.92, 7.38, 13.63], [2.45, 6.14, 14.86], [2.49, 8.6, 14.88], [4.92, 4.91, 14.81], [0.04, 7.38, 16.13], [1.05, 4.94, 17.27], [3.54, 4.82, 17.1], [2.51, 7.31, 17.38], [0.07, 7.35, 18.57], [0.95, 9.84, 7.56], [3.97, 9.84, 7.56], [2.46, 12.3, 7.35], [4.92, 12.31, 8.68], [2.46, 11.11, 9.92], [2.46, 13.51, 9.91], [4.92, 9.84, 10.05], [4.93, 12.31, 11.16], [1.23, 9.86, 12.42], [3.7, 9.86, 12.42], [2.46, 12.32, 12.42], [4.92, 12.32, 13.64], [2.49, 11.07, 14.85], [2.4, 13.54, 14.86], [0.04, 9.84, 14.83], [4.67, 12.3, 16.09], [1.18, 9.7, 17.35], [3.77, 9.83, 17.2], [2.09, 12.33, 17.36], [4.45, 12.01, 18.5], [0.95, 14.77, 7.56], [3.97, 14.77, 7.56], [2.46, 17.23, 7.35], [4.92, 17.24, 8.68], [2.46, 16.04, 9.92], [2.46, 18.44, 9.91], [4.92, 14.77, 10.05], [4.93, 17.23, 11.16], [1.23, 14.78, 12.42], [3.7, 14.78, 12.42], [2.46, 17.25, 12.42], [0.02, 17.24, 13.65], [2.4, 16.02, 14.9], [2.51, 18.47, 14.9], [4.85, 14.78, 14.85], [0.32, 17.25, 16.18], [1.16, 14.93, 17.19], [3.65, 14.59, 17.37], [2.89, 17.26, 17.42], [0.55, 17.5, 18.79], [0.69, 16.35, 32.97], [3.28, 13.41, 32.39], [4.42, 11.02, 32.11], [0.74, 13.88, 31.27], [2.04, 11.56, 30.66], [3.25, 14.52, 29.96], [4.36, 12.18, 29.71], [0.64, 15.05, 28.72], [1.94, 12.81, 28.45], [4.42, 10.77, 27.5], [4.43, 13.39, 27.22], [1.99, 11.42, 26.29], [1.87, 14.01, 26.03], [4.35, 12.03, 25.09], [4.37, 14.66, 24.82], [1.98, 12.64, 23.88], [1.98, 15.26, 23.66], [4.52, 13.33, 22.68], [0.59, 10.9, 22.49], [2.06, 13.97, 21.51], [3.19, 11.66, 21.32], [4.53, 14.54, 20.16], [0.83, 12.26, 20.41], [2.11, 15.25, 19.32], [1.92, 11.42, 32.97], [4.51, 8.48, 32.39], [0.72, 6.09, 32.11], [1.97, 8.95, 31.27], [3.27, 6.64, 30.66], [4.48, 9.59, 29.96], [0.66, 7.25, 29.71], [1.87, 10.12, 28.72], [3.18, 7.88, 28.45], [0.72, 5.84, 27.5], [0.74, 8.47, 27.22], [3.22, 6.5, 26.29], [3.1, 9.08, 26.03], [0.66, 7.1, 25.09], [0.67, 9.74, 24.82], [3.17, 7.72, 23.84], [3.2, 10.35, 23.63], [0.76, 8.39, 22.64], [1.8, 6.0, 22.39], [3.12, 9.06, 21.49], [4.29, 6.74, 21.24], [0.48, 9.66, 20.18], [1.87, 7.44, 20.23], [2.77, 10.31, 19.29], [3.16, 6.5, 32.97], [0.81, 3.55, 32.39], [1.95, 1.16, 32.11], [3.2, 4.02, 31.27], [4.5, 1.71, 30.66], [0.79, 4.66, 29.96], [1.89, 2.33, 29.71], [3.1, 5.19, 28.72], [4.41, 2.95, 28.45], [1.95, 0.91, 27.5], [1.97, 3.54, 27.22], [4.45, 1.57, 26.29], [4.33, 4.15, 26.03], [1.89, 2.18, 25.09], [1.91, 4.81, 24.82], [4.41, 2.81, 23.82], [4.45, 5.45, 23.58], [2.0, 3.48, 22.61], [3.03, 1.02, 22.46], [4.37, 4.08, 21.42], [0.56, 1.75, 21.32], [1.99, 4.72, 20.05], [2.79, 2.28, 20.31], [4.49, 5.11, 19.27], [4.39, 1.57, 32.97], [2.05, 18.33, 32.39], [3.18, 15.94, 32.11], [4.43, 18.8, 31.27], [0.81, 16.49, 30.66], [2.02, 19.44, 29.96], [3.12, 17.11, 29.71], [4.33, 0.26, 28.72], [0.71, 17.74, 28.45], [3.18, 15.7, 27.5], [3.2, 18.32, 27.22], [0.76, 16.35, 26.29], [0.64, 18.94, 26.03], [3.12, 16.96, 25.09], [3.14, 19.59, 24.82], [0.69, 17.58, 23.83], [0.74, 0.5, 23.6], [3.18, 18.23, 22.63], [4.26, 15.81, 22.48], [0.54, 18.83, 21.37], [1.69, 16.54, 21.4], [3.03, 19.41, 20.1], [3.8, 16.99, 20.29], [0.54, 0.32, 19.26]], "relaxed_positions_A": [[0.95, 19.69, 7.56], [3.97, 19.69, 7.56], [2.46, 2.45, 7.35], [4.92, 2.45, 8.68], [2.46, 1.25, 9.92], [2.46, 3.66, 9.91], [4.92, 19.7, 10.05], [4.93, 2.45, 11.16], [1.23, 0.0, 12.42], [3.7, 0.0, 12.42], [2.46, 2.46, 12.42], [4.92, 2.47, 13.65], [2.51, 1.26, 14.9], [2.44, 3.67, 14.91], [0.03, 19.73, 14.86], [4.81, 2.51, 16.21], [1.45, 19.58, 17.16], [3.94, 0.16, 17.39], [2.31, 2.47, 17.46], [4.67, 2.57, 18.89], [0.95, 4.91, 7.56], [3.97, 4.91, 7.56], [2.46, 7.37, 7.35], [4.92, 7.38, 8.68], [2.46, 6.18, 9.92], [2.46, 8.58, 9.91], [4.92, 4.91, 10.05], [4.93, 7.38, 11.16], [1.23, 4.93, 12.42], [3.7, 4.93, 12.42], [2.46, 7.39, 12.42], [4.92, 7.39, 13.65], [2.44, 6.15, 14.85], [2.48, 8.6, 14.88], [4.92, 4.93, 14.82], [-0.02, 7.38, 16.17], [1.04, 4.93, 17.3], [3.57, 4.84, 17.14], [2.46, 7.33, 17.37], [0.01, 7.31, 18.63], [0.95, 9.84, 7.56], [3.97, 9.84, 7.56], [2.46, 12.3, 7.35], [4.92, 12.31, 8.68], [2.46, 11.11, 9.92], [2.46, 13.51, 9.91], [4.92, 9.84, 10.05], [4.93, 12.31, 11.16], [1.23, 9.86, 12.42], [3.7, 9.86, 12.42], [2.46, 12.32, 12.42], [4.92, 12.31, 13.64], [2.48, 11.08, 14.85], [2.42, 13.55, 14.86], [0.03, 9.85, 14.86], [4.65, 12.31, 16.14], [1.13, 9.71, 17.44], [3.69, 9.85, 17.2], [2.08, 12.33, 17.32], [4.4, 12.14, 18.58], [0.95, 14.77, 7.56], [3.97, 14.77, 7.56], [2.46, 17.23, 7.35], [4.92, 17.24, 8.68], [2.46, 16.04, 9.92], [2.46, 18.44, 9.91], [4.92, 14.77, 10.05], [4.93, 17.23, 11.16], [1.23, 14.78, 12.42], [3.7, 14.78, 12.42], [2.46, 17.25, 12.42], [0.02, 17.26, 13.66], [2.42, 16.03, 14.92], [2.51, 18.49, 14.91], [4.88, 14.79, 14.87], [0.3, 17.28, 16.23], [1.19, 14.94, 17.25], [3.67, 14.6, 17.41], [2.87, 17.29, 17.43], [0.55, 17.42, 18.81], [0.7, 16.28, 33.08], [3.29, 13.33, 32.49], [4.43, 10.94, 32.22], [0.75, 13.8, 31.37], [2.05, 11.49, 30.77], [3.26, 14.44, 30.06], [4.37, 12.11, 29.82], [0.65, 14.97, 28.83], [1.96, 12.74, 28.55], [4.43, 10.7, 27.61], [4.44, 13.32, 27.33], [2.0, 11.35, 26.4], [1.88, 13.94, 26.14], [4.36, 11.96, 25.2], [4.38, 14.59, 24.93], [2.0, 12.6, 23.98], [1.96, 15.21, 23.76], [4.58, 13.29, 22.75], [0.66, 10.9, 22.55], [2.11, 13.91, 21.58], [3.27, 11.63, 21.36], [4.6, 14.49, 20.24], [1.0, 12.2, 20.33], [2.17, 15.22, 19.39], [1.93, 11.35, 33.08], [4.52, 8.41, 32.49], [0.73, 6.02, 32.22], [1.98, 8.88, 31.37], [3.28, 6.56, 30.77], [4.49, 9.52, 30.06], [0.67, 7.18, 29.82], [1.88, 10.05, 28.83], [3.19, 7.81, 28.55], [0.73, 5.77, 27.61], [0.75, 8.4, 27.33], [3.23, 6.43, 26.4], [3.11, 9.01, 26.14], [0.67, 7.03, 25.2], [0.69, 9.67, 24.93], [3.18, 7.69, 23.93], [3.19, 10.3, 23.7], [0.75, 8.35, 22.73], [1.82, 5.98, 22.48], [3.12, 9.03, 21.52], [4.31, 6.69, 21.29], [0.5, 9.64, 20.26], [1.85, 7.4, 20.26], [2.78, 10.35, 19.33], [3.17, 6.43, 33.08], [0.82, 3.48, 32.49], [1.96, 1.09, 32.22], [3.21, 3.95, 31.37], [4.51, 1.64, 30.77], [0.8, 4.59, 30.06], [1.9, 2.25, 29.82], [3.11, 5.12, 28.83], [4.42, 2.88, 28.55], [1.96, 0.84, 27.61], [1.98, 3.47, 27.33], [4.46, 1.5, 26.4], [4.35, 4.08, 26.14], [1.9, 2.1, 25.2], [1.92, 4.74, 24.93], [4.41, 2.77, 23.91], [4.44, 5.4, 23.66], [2.0, 3.42, 22.69], [3.03, 0.98, 22.54], [4.39, 4.04, 21.48], [0.55, 1.69, 21.41], [2.03, 4.71, 20.12], [2.78, 2.23, 20.33], [4.53, 5.04, 19.32], [4.4, 1.5, 33.08], [2.06, 18.26, 32.49], [3.2, 15.87, 32.22], [4.44, 18.73, 31.37], [0.82, 16.42, 30.77], [2.03, 19.37, 30.06], [3.13, 17.04, 29.82], [4.35, 0.19, 28.83], [0.72, 17.66, 28.55], [3.2, 15.62, 27.61], [3.21, 18.25, 27.33], [0.77, 16.28, 26.4], [0.65, 18.86, 26.14], [3.13, 16.89, 25.2], [3.15, 19.52, 24.93], [0.69, 17.52, 23.94], [0.73, 0.44, 23.7], [3.17, 18.18, 22.73], [4.25, 15.78, 22.57], [0.58, 18.79, 21.47], [1.69, 16.49, 21.47], [3.05, 19.38, 20.2], [3.83, 16.95, 20.36], [0.59, 0.25, 19.35]], "largest_force_eV_per_A": 0.057}, "notes_on_the_results": {"warnings": ["Alone, the slab of TiSi₂ has rearranged, moving an atom of Si by 1.2 Å. Its bare levels are that slab's, and the work is measured against it."]}, "run_times": ["structure search with the learned potential PET-MAD and D3 (176 atoms): 434 s on 16 vCPUs (AMD EPYC).", "r²SCAN+rVV10 relaxation of a slab in our DFT code, 5 runs (80 to 176 atoms): 139 to 971 s each on 16 vCPUs (AMD EPYC, Intel Xeon).", "r²SCAN+rVV10 single point of a slab in our DFT code, 2 runs (176 atoms): 312 to 317 s each on 60 vCPUs (AMD EPYC, Intel Xeon).", "r²SCAN+rVV10 single point of a slab in our DFT code, 3 runs (80 to 96 atoms): 116 to 169 s each on 16 vCPUs (AMD EPYC, Intel Xeon)."]}